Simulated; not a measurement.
{"formula": "LaCo5", "space_group": "P6/mmm", "property": "surface energy and work function", "of": {"face": "(0 0 0 1)", "terminations": ["LaCo2, with 3 Co at 1.92 Å beneath it as cut", "3 Co, with LaCo2 at 1.92 Å beneath it as cut"]}, "method": {"name": "r²SCAN on a slab", "program": "dft", "known_error": "In our r²SCAN tests on four faces of Fe and Ni, work functions were 0.25 to 1.0 eV too low, and Fe's mean surface energy matched measurement; other magnets' are untested."}, "notes": ["The slab was started in the crystal's magnetic order, and no other was tried at the face.", "The surface stress is rough: in our test on one face of a metal, it went from 0.8 to 1.9 N/m with the mesh and the thickness.", "The moments are sizes, for each element's outermost atoms, however deep those lie. Each is within a sphere whose radius is about 0.4 of its atom's shortest bond, so a change in that bond at the face changes the value by that alone.", "The cut breaks 26.2 Co–Co (2.43 Å), 26.2 La–Co (3.21 Å) and 4.4 La–La (3.84 Å) bonds per nm², for the two new faces together.", "The slab's two sides differ, so its energy and stress are their means, and any pair of numbers is in the order of the terminations.", "The slab is bare and stoichiometric. A learned potential (PET-OMat) chose its cut and starting positions, from which r²SCAN relaxed it, with its middle held. A reconstruction may have been missed, and no other thickness was tried.", "The remaining notes are on the crystal's structure and ground state.", "A real form can lie above another if it is made at high pressure or temperature. DFT can also misrank two forms, as r²SCAN puts rutile above anatase, and hcp Co above bcc.", "r²SCAN puts the magnetic metals Cr, Fe and Co too low in energy beside many of their compounds, so one that has been made can seem unstable, most of all where that element is among its competing phases.", "r²SCAN can give a metal moments that are too large, or that the real one lacks, and can choose the wrong order."], "caution": "Some of these results are doubtful; see the notes after them.", "structure": {"cell": {"a": 5.142, "c": 3.844}, "sites": [["La", "1a", 0, 0, 0], ["Co", "2c", "1/3", "2/3", 0], ["Co", "3g", 0.5, 0, 0.5]], "relaxed_in": "r²SCAN", "starting_structure": "a measured one from the Crystallography Open Database", "slab": {"atoms": 18, "thickness_A": 11.5, "surface_cell": {"a": 5.14, "b": 5.14, "gamma": 120.0}}}, "values": {"mean_surface_energy_J_per_m2": 1.87, "work_function_eV": [3.12, 4.3], "mean_tensile_surface_stress_averaged_over_directions_N_per_m": 1.1, "outer_atoms_move_out_from_slab_middle_A": [{"La": 0.34, "Co": -0.17}, {"Co": -0.08}], "moment_within_spheres_of_topmost_atoms_μB": [{"Co": 1.89}, {"Co": 1.95}], "their_moment_within_spheres_in_the_crystal_μB": [{"Co": 1.85}, {"Co": 1.83}]}, "ground_state": {"method": "r²SCAN", "program": "dft", "energy_above_hull_meV_per_atom": 80, "magnetic_order": "ferromagnetic"}, "notes_on_the_results": {"notes": ["Those differ slightly, which adds to the error of any difference between the runs, and can by itself fail a check.", "The remaining notes are on the crystal's structure and ground state.", "The search of magnetic orders also led to another form, with space group Cmmm and 14.74 Å³ per atom, which is 14 meV per atom lower.", "Another structure of this formula, one from the Materials Project in space group Imma, lies 15 meV per atom below the crystal."]}, "run_times": {"this_property": ["The learned potential PET-OMat, first guess at the structure, which DFT may not use (6 atoms): 7 s on 4 vCPUs (AMD EPYC).", "The learned potential PET-OMat, screening and relaxations of candidate slabs, 3 runs (at most 96 atoms): from 65 s (1 face) to 6.3 min (12 faces) on 16 vCPUs (AMD EPYC), summing to 9.1 min.", "r²SCAN relaxation in a fixed cell, 3 runs (spin-polarised, cell with vacuum): from 85 s (18 atoms, 80 k-points, 6 steps) to 9.6 min (48 atoms, 24 k-points, 9 steps) on 16 vCPUs (AMD EPYC), summing to 14 min.", "r²SCAN single point, 5 runs (spin-polarised): from 70 s (6 atoms, 2,783 k-points) to 7.2 min (48 atoms, 54 k-points, cell with vacuum) on 16 vCPUs (AMD EPYC), summing to 15 min.", "r²SCAN single point (6 atoms, 2,475 k-points, spin-polarised): 3.1 min on 4 vCPUs (AMD EPYC).", "r²SCAN relaxation in a fixed cell (18 atoms, 64 k-points, spin-polarised, cell with vacuum, 4 steps): 3.6 min on 16 vCPUs (AMD EPYC).", "r²SCAN single point (18 atoms, 121 k-points, spin-polarised, cell with vacuum): 1.8 min on 16 vCPUs (AMD EPYC).", "r²SCAN single point (6 atoms, 2,057 k-points, spin-polarised): 73 s on 4 vCPUs (AMD EPYC).", "Together these used 12 vCPU-hours.", "These runs were for 4 cuts of its faces together."]}}